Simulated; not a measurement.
{"formula": "La3MnFeS7", "space_group": "P6_3", "property": "surface energy and band edges", "of": {"face": "(1 1 -2 1)", "terminations": ["S (out of MnS), with S at 0.51 Å and La at 1.06 Å beneath it as cut", "S, with S at 0.47 Å, Mn (out of MnS) at 0.72 Å and 2 S at 1.00 Å beneath it as cut"]}, "method": {"name": "r²SCAN on a slab", "program": "dft"}, "notes": ["The cut isn't flat, but goes round some atoms.", "The slab's two sides differ, so its energy and stress are their means, and any pair of numbers is in the order of the terminations.", "The slab is bare and stoichiometric. A learned potential (PET-OMat) chose its cut.", "The remaining notes are on the crystal's structure and ground state.", "r²SCAN can choose the wrong magnetic order, or give one to a crystal that really has none."], "caution": "Some of these results are doubtful; see the notes after them.", "structure": {"cell": {"a": 10.28, "c": 6}, "sites": [["La", "6c", 0.1396, 0.3755, 0], ["Mn", "2a", 0, 0, 0.2261], ["Fe", "2b", "1/3", "2/3", 0.5844], ["S", "2b", "1/3", "2/3", 0.2129], ["S", "6c", 0.0871, 0.2335, 0.4689], ["S", "6c", 0.1012, 0.5828, 0.7249]], "relaxed_in": "r²SCAN", "starting_structure": "a calculated one from the Materials Project", "slab": {"atoms": 120, "thickness_A": 19.5, "surface_cell": {"a": 11.9, "b": 11.9, "gamma": 96.8}}}, "values": {"mean_surface_energy_J_per_m2": null, "ionisation_energy_eV": null, "electron_affinity_eV": null}, "ground_state": {"method": "r²SCAN", "program": "dft", "energy_above_hull_meV_per_atom": 0, "magnetic_order": "antiferromagnetic"}, "notes_on_the_results": {"notes": ["As cut, the slab has an electric field inside, from a polar cut or from charge that passes between its sides, and it wasn't relaxed. Another termination of this face needn't have one. Such a field tilts a slab's levels, and makes its energy depend on its thickness. So its figures are unreliable, and none is given as a value.", "The cut breaks 12.8 La–S (2.87 to 3.43 Å), 2.1 Mn–S (2.56 to 2.61 Å) and 0.7 Fe–S (2.26 Å) bonds per nm², besides 0.7 Mn–Mn (3.00 Å) contacts, for the two new faces together.", "The remaining notes are on the crystal's structure and ground state.", "Without a U, the gap in r²SCAN of a compound with moments on an open d shell can be several times too narrow."], "on_the_method": {"known_error": "None applies, since it gives no value."}}, "run_times": {"this_property": ["The learned potential PET-OMat, first guess at the structure, which DFT may not use (24 atoms): 11 s on 4 vCPUs (AMD EPYC).", "The learned potential PET-OMat, screening and relaxations of candidate slabs, 6 runs: from 67 s (at most 96 atoms, 1 face) to 5.6 min (at most 96 atoms, 12 faces) on 16 vCPUs, summing to 15 min.", "r²SCAN single point, 13 runs (spin-polarised): from 29 s (48 atoms, 4 k-points, cell with vacuum) to 10 min (120 atoms, 4 k-points, cell with vacuum) on 16 vCPUs, summing to 43 min.", "r²SCAN single point, 3 runs (24 atoms, spin-polarised): from 37 s (16 k-points) to 89 s (24 k-points) on 4 vCPUs (AMD EPYC), summing to 3.5 min.", "r²SCAN single point, 2 runs (120 atoms, 30 k-points, spin-polarised, cell with vacuum): 21 to 31 min each on 32 vCPUs.", "r²SCAN relaxation in a fixed cell, 4 runs (spin-polarised, cell with vacuum): from 75 s (48 atoms, 6 k-points, 6 steps) to 4.7 min (72 atoms, 12 k-points, 6 steps) on 16 vCPUs (AMD EPYC), summing to 10 min.", "r²SCAN single point with band energies, 2 runs (72 atoms, bands at 17 k-points, spin-polarised, cell with vacuum): 4.0 min (8 k-points) and 5.0 min (15 k-points) on 16 vCPUs (AMD EPYC).", "r²SCAN single point with band energies (24 atoms, 16 k-points, bands at 1 k-point, spin-polarised): 43 s on 4 vCPUs (AMD EPYC).", "HSE06 single point with band energies (24 atoms, 16 k-points, bands at 4 k-points, spin-polarised): 2.5 min on 16 vCPUs (AMD EPYC).", "HSE06 single point, 3 runs (48 atoms, spin-polarised, cell with vacuum): from 2.4 min (4 k-points) to 4.9 min (6 k-points) on 16 vCPUs (AMD EPYC), summing to 12 min.", "r²SCAN relaxation in a fixed cell, 2 runs (spin-polarised, cell with vacuum): 1.9 min (48 atoms, 3 k-points, 8 steps) and 3.6 min (72 atoms, 8 k-points, 5 steps) on 16 vCPUs (AMD EPYC).", "r²SCAN single point, 8 runs (spin-polarised): from 23 s (24 atoms, 28 k-points) to 5.1 min (120 atoms, 4 k-points, cell with vacuum) on 16 vCPUs (AMD EPYC), summing to 19 min.", "r²SCAN single point, 2 runs (120 atoms, 25 k-points, spin-polarised, cell with vacuum): 20 to 31 min each on 32 vCPUs (Intel Xeon).", "r²SCAN single point with band energies (72 atoms, 10 k-points, bands at 17 k-points, spin-polarised, cell with vacuum): 5.7 min on 16 vCPUs (AMD EPYC).", "Together these used 88 vCPU-hours.", "These runs were for 8 cuts of its faces together."]}}